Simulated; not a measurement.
{"formula": "TaSi2", "space_group": "P6_422", "property": "relaxed structure and ground state", "method": {"name": "PBE", "program": "VASP 6.6.1", "in_general": "The crystal is relaxed with density functional theory in VASP, a plane-wave PAW code, using PBE, a GGA functional, with spin. DFT starts from a learned potential's guess (PET-MAD or PET-OMat) where that lies near the starting structure, and from the starting structure too where the guess goes far. A few collinear magnetic orders are tried wherever a moment survives, and the relaxation keeps the starting symmetry unless such an order lowers it. All this is at 0 K, for perfectly ordered crystals, without zero-point energy, spin–orbit coupling, a Hubbard U or long-range dispersion forces. VASP gives the energies, forces and stresses, and our own optimiser moves the atoms and the cell, with the stress corrected for the finite cutoff."}, "structure": {"cell": {"a": 4.805, "c": 6.598}, "sites": [["Ta", "3c", 0.5, 0, 0], ["Si", "6i", 0.1589, 0.3178, 0]], "relaxed_in": "PBE", "starting_structure": "a measured one from the Crystallography Open Database", "before_relaxation": {"space_group": "P6_422", "cell": {"a": 4.784, "c": 6.57}, "sites": [["Ta", "3c", 0.5, 0, 0], ["Si", "6i", 0.159, 0.318, 0]]}}, "values": {"volume_Å3_per_atom": 14.66, "density_g_per_cm3": 8.95, "formation_energy_eV_per_atom": -0.477, "band_gap_eV": 0.0, "magnetic_order": "none"}, "measured": ["Measured at an unlisted temperature: a = 4.784 Å and c = 6.570 Å (Materials Research Society Symposia Proceedings 646 N4.3.1, 2001; COD 1532207). The relaxed volume is 1.3% larger. In the measured cell, the relaxed fractional coordinates put every atom within 0.01 Å of its measured place."], "notes_on_the_results": {"notes": ["Relaxed TaSi₂: space group P6_422, 9 atoms in the primitive cell, 14.66 Å³ per atom, 8.95 g/cm³", "Neighbours: Ta has 10 Si (4 at 2.62, 4 at 2.74 and 2 at 2.84 Å) and 4 Ta at 3.26 Å. Si has 5 Si (2 at 2.57, 1 at 2.64 and 2 at 2.84 Å) and 5 Ta (2 at 2.62, 2 at 2.74 and 1 at 2.84 Å).", "Formation energy: −0.477 eV per atom, from bcc Ta (space group Im-3m) and Si (space group Fd-3m).", "Magnetism: no moments. No lower state came from starting with parallel spins.", "Band gap (PBE): none, so it is a metal. The density of states at the Fermi level, averaged over about 0.1 eV, is 0.36 per eV per atom."]}, "run_times": {"this_calculation": ["VASP, PBE single point, 4 runs (9 atoms): from 12 s (245 k-points, light settings) to 28 s (245 k-points, spin-polarised, light settings) on 16 vCPUs (AMD EPYC), summing to 77 s.", "The learned potential PET-OMat, finite-difference Hessian to precondition DFT's relaxation, 2 runs (9 atoms): 11 to 13 s each on 4 vCPUs (AMD EPYC).", "VASP, PBE relaxation, 2 runs (9 atoms): 26 s (384 k-points, 2 steps) and 32 s (245 k-points, 3 steps) on 16 vCPUs (AMD EPYC).", "VASP, PBE single point with band energies (9 atoms, 384 k-points, bands at 100 k-points): 32 s on 16 vCPUs (AMD EPYC).", "Together these used 46 vCPU-minutes."]}}